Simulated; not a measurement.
{"formula": "RbBrO4", "space_group": "Pnma", "property": "dielectric response", "method": {"name": "r²SCAN perturbation theory, at 0 K", "program": "dft", "known_error": "In our tests against measurements, in r²SCAN, electronic permittivities of main-group and closed-shell compounds were typically 4% too high (65 crystals), and static ones under 20 were 4% off (85, mostly measured at room temperature)."}, "notes": ["The indices and the reflectance, at normal incidence, hold well below the gap and above the vibrations, and the polarisability is by Clausius and Mossotti's relation. A single permittivity is a mean over directions, and the single index and the reflectance follow from the mean electronic permittivity. The principal indices are listed lowest first, and the birefringence is their spread.", "Tensors have x along a and y in the plane of a and b, and a Born tensor is that of the atom at its site's listed position, with a row for each direction of the field. An element's sites are numbered in the structure's order.", "The listed frequencies are harmonic, at Γ and transverse, with each degenerate set given once. Stability away from Γ wasn't calculated.", "The remaining notes are on the crystal's structure and ground state.", "The gap in r²SCAN is typically 20 to 30% too narrow, by our tests."], "values": {"static_permittivity": 5.8, "electronic_permittivity": 2.34, "ionic_permittivity": 3.45, "refractive_index": 1.53, "principal_refractive_indices": [1.53, 1.531, 1.532], "birefringence": 0.002, "reflectance_below_the_gap": 0.044, "electronic_polarisability_Å3_per_formula_unit": 8.02, "static_permittivity_tensor": [[5.27, 0, 0], [0, 6.69, 0], [0, 0, 5.43]], "electronic_permittivity_tensor": [[2.34, 0, 0], [0, 2.35, 0], [0, 0, 2.34]], "born_charges_e": [{"site": "Rb", "mean": 1.28, "tensor": [[1.31, 0, -0.13], [0, 1.26, 0], [-0.13, 0, 1.28]]}, {"site": "Br", "mean": 2.94, "tensor": [[2.88, 0, 0.16], [0, 3.04, 0], [-0.02, 0, 2.91]]}, {"site": "O1", "mean": -1.03, "tensor": [[-1.17, 0, 0.33], [0, -0.8, 0], [0.4, 0, -1.13]]}, {"site": "O2", "mean": -1.03, "tensor": [[-1.39, 0, 0.4], [0, -0.76, 0], [0.38, 0, -0.94]]}, {"site": "O3", "mean": -1.08, "tensor": [[-0.81, 0.02, -0.06], [0.01, -1.37, 0.39], [0, 0.37, -1.06]]}], "infrared_active_frequencies_cm-1": [43, 51, 51, 57, 82, 87, 87, 103, 111, 114, 118, 328, 329, 338, 395, 404, 405, 412, 431, 824, 824, 872, 883, 889, 898, 926], "permittivity_that_each_adds": [0.45, 1.1, 0.41, 0.06, 0.34, 0.05, 0.07, 0.1, 0.1, 0.25, 0.09, 0.0, 0.0, 0.0, 0.08, 0.07, 0.0, 0.08, 0.0, 0.0, 0.0, 0.07, 0.06, 0.0, 0.06, 0.0], "other_optical_frequencies_cm-1": [37, 37, 42, 42, 49, 52, 56, 67, 68, 69, 70, 85, 91, 91, 94, 94, 100, 101, 104, 106, 109, 113, 323, 326, 328, 329, 331, 393, 405, 406, 407, 416, 418, 428, 825, 825, 872, 880, 881, 881, 896, 899, 908], "highest_polar_longitudinal_frequency_cm-1": 931}, "structure": {"cell": {"a": 9.371, "b": 6.01, "c": 7.705}, "sites": [["Rb", "4c", 0.1782, 0.25, 0.1606], ["Br", "4c", 0.0725, 0.25, 0.6853], ["O", "4c", 0.2061, 0.25, 0.5515], ["O", "4c", 0.4225, 0.25, 0.9187], ["O", "8d", 0.0824, 0.0308, 0.8085]], "relaxed_in": "r²SCAN", "starting_structure": "a calculated one from the Materials Cloud three-dimensional crystals database, as copied in the data set Massive Atomic Diversity"}, "ground_state": {"method": "r²SCAN", "program": "dft", "energy_above_hull_meV_per_atom": 253, "magnetic_order": "none"}, "notes_on_the_results": {"notes": ["Of the 3.45 that the ions add to the mean permittivity, 1.10 comes from the vibration at 51 cm⁻¹ (kinetic energy 55% O, 35% Rb and 10% Br), 0.45 from that at 43 cm⁻¹ (72% O, 15% Rb and 13% Br) and 0.41 from that at 51 cm⁻¹ (55% O, 28% Br and 16% Rb). The polar vibrations' mean frequency, weighted by what each adds and taken over inverse squares, is 60 cm⁻¹.", "The lowest optical vibration's kinetic energy is 47% Rb, 41% O and 12% Br, and the highest one's 76% O and 24% Br.", "The structure's symmetry forbids piezoelectricity."]}, "run_times": {"this_property": ["r²SCAN DFPT Γ-point phonons, permittivity and Born charges with their ground state (24 atoms, 24 k-points, further k-points of its own for the field's response): 65 s on 16 vCPUs (Intel Xeon)."]}}